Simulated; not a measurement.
{"material": "amorphous SiO₂/largely crystalline HfO₂ with an oxide layer of 50% Hg and 50% Sc", "family": "dipole layers between amorphous silica and largely crystalline hafnia", "design": {"dopant": "Sc", "codopant": "Hg", "share": 50}, "added_cations_1e14_per_cm2": {"Hg": 3.63, "Sc": 3.63}, "method": "Learned potentials made this structure. NEP89 quenched the two films, and PET-MAD relaxed them, and then, with every mass set to 25 u, melted the middle of the stack at 5000 K, held it at 3200 K for 4.5 ps, cooled it to 1400 K in 9 ps and then to 100 K, and relaxed it. r²SCAN at 500 eV (PAW, Γ point, dipole correction) then relaxed it for up to 12 steps, towards 0.12 eV/Å. Atoms tagged 0 stayed where the potentials put them, and those tagged 2 moved as one body. The undoped stacks' and crystalline oxides' values were calculated beforehand in the DFT code, with the same PAW files. A threshold shift is the vacuum step of a blank, which is the same stack with a layer of HfO₂, less this stack's.", "check_against_measurements": "This method missed its check: for six elements, differences between mean shifts were 0.32 V off, where 0.25 was allowed and predicting no change gives 0.44. That supports a large change's direction, and not its size. The other quantities are unchecked. No measured shift was compared for Hg. Measured with Sc alone, in other stacks: −0.05 V for a whole film of its oxide, with fixed charge taken out (Adachi et al., ECS Transactions 11(4), 157, 2007).", "limits": "There is no silicon channel, gate metal or fixed charge, and the layer was put at the interface by hand. The potentials have no explicit long-range electrostatics. PET-MAD's energies favour large dipoles more than r²SCAN's do, so it probably exaggerates differences between layers. The slab's free faces can set its gap. The melt's height is fixed by an assumed volume for each oxide, which the added thickness mostly repeats.", "note": "This is one small glass. Its step scatters from glass to glass by 0.6 to 1.2 V, depending on the layer, so only the mean of many is a prediction. A state's shares are as the DFT code divides it among the atoms, and another division would give other shares.", "zero_of_the_shifts": "The blank only adds HfO₂ to HfO₂, which should shift nothing, yet its vacuum step lies 0.26 ± 0.05 V from that of the stack with no layer, for an unknown cause. So the zero of these shifts is unsure by about that much, and those from the blank were mostly more negative than the measured ones.", "r2SCAN": {"vacuum_step_hafnia_less_silica_eV": -0.257, "slab_gap_eV": 1.502, "highest_filled_state_shares": {"O": 0.95, "Si": 0.0, "Hf": 0.05, "Sc": 0.0, "Hg": 0.0}, "lowest_empty_state_shares": {"O": 0.47, "Si": 0.03, "Hf": 0.01, "Sc": 0.01, "Hg": 0.47}, "threshold_shift_V": -0.75, "largest_force_left_eV_per_angstrom": 0.265, "dopants": {"Hg": {"effective_coordination_number": 2.24, "oxygen_bond_angstrom": 2.077, "share_of_its_oxygens_on_Si": 0.62, "share_of_its_oxygens_on_Hf": 0.38}, "Sc": {"effective_coordination_number": 5.16, "oxygen_bond_angstrom": 2.079, "share_of_its_oxygens_on_Si": 0.56, "share_of_its_oxygens_on_Hf": 0.44}}, "Si_O_Si_bridges": 42, "oxygens_on_one_Si": 12, "O_O_bonds": 0}, "structure_from_the_learned_potentials": {"cell_angstrom": [10.5, 10.5, 29.0], "elements": "O Si O Si O O O O O O Si O Si O O O O Si O Si O O O Si O O Si O O O O Si Si Si O O Si O Si O O O O O O O Si Si Si O Si O Si Si O Si O O O O Si O Si Si O O O O O O Si O O Hf O O Hf Hf Hf Hf O Hf O O Hf O Hf Hf Hf Hf O Hf O O O Hf O O Hf Hf O O O O O O O O O O O Hf Hf O O O O O Hf O Hf Hf O Hf Hf O O O Hf O O O O O O O Hf O O O O O O O Sc Hg Sc O O O Hg O O O O Sc Sc Hg O O Hg O", "tags": "011100111010010010100100011001100000111000110001110100000111101111111011211212222112122221111221122112222122121211212221211211122221121111121211111111111111111111", "positions_angstrom": [[3.092, 1.121, 7.648], [1.184, 8.33, 9.346], [5.284, 5.955, 9.922], [6.843, 8.932, 11.238], [2.183, 6.984, 5.857], [3.866, 6.94, 7.898], [1.663, 1.784, 9.981], [10.088, 8.271, 9.755], [4.754, 0.295, 14.347], [9.058, 6.115, 8.566], [4.847, 1.853, 13.897], [5.565, 9.463, 7.49], [1.804, 0.98, 8.614], [0.305, 5.804, 10.565], [3.583, 2.873, 5.834], [0.832, 9.074, 6.496], [9.896, 2.932, 10.112], [8.568, 6.41, 7.056], [1.791, 9.799, 9.037], [7.041, 9.083, 8.052], [3.903, 4.361, 8.131], [8.635, 5.003, 16.294], [1.005, 6.893, 8.169], [4.42, 4.039, 6.617], [9.868, 6.897, 6.167], [8.205, 9.03, 12.078], [6.648, 1.329, 11.688], [9.535, 0.22, 5.488], [8.294, 2.97, 8.117], [10.426, 1.854, 12.314], [6.094, 10.353, 11.448], [8.001, 0.454, 6.02], [0.483, 0.132, 6.222], [3.167, 1.306, 6.043], [6.786, 10.088, 5.282], [8.024, 4.979, 6.433], [1.756, 6.251, 11.14], [4.16, 5.704, 12.319], [7.975, 5.063, 11.587], [7.524, 7.674, 7.298], [7.779, 2.079, 5.842], [0.487, 0.898, 7.669], [7.102, 8.821, 9.624], [10.106, 6.946, 14.989], [7.997, 10.326, 7.549], [5.934, 3.531, 6.824], [3.774, 6.914, 6.253], [8.337, 2.966, 9.696], [0.708, 2.621, 11.043], [1.982, 7.814, 10.661], [7.532, 3.424, 6.766], [5.787, 7.8, 11.71], [3.947, 5.738, 9.004], [5.308, 9.598, 5.893], [4.627, 8.132, 5.542], [0.841, 7.464, 6.645], [4.285, 0.281, 5.476], [7.351, 1.821, 10.305], [3.47, 2.684, 14.129], [7.836, 1.51, 12.8], [9.098, 2.507, 12.999], [4.343, 5.45, 5.789], [9.62, 6.709, 9.949], [5.421, 6.229, 11.544], [7.665, 4.331, 10.196], [1.723, 6.19, 12.791], [1.643, 3.672, 11.769], [2.766, 5.526, 10.076], [8.836, 4.044, 12.506], [1.712, 0.873, 5.411], [9.917, 5.924, 16.255], [5.362, 2.088, 12.338], [3.765, 3.103, 21.711], [6.527, 8.399, 18.617], [2.845, 3.527, 17.821], [8.966, 8.35, 23.665], [1.432, 8.412, 18.188], [10.262, 3.098, 23.294], [2.351, 8.351, 22.193], [5.014, 3.099, 23.295], [6.486, 10.099, 21.903], [6.607, 1.251, 18.33], [2.676, 10.042, 18.139], [9.015, 6.598, 21.708], [9.312, 10.076, 19.571], [8.965, 1.352, 23.665], [10.262, 6.598, 23.293], [10.264, 10.098, 23.294], [7.599, 1.349, 22.19], [1.368, 4.825, 18.255], [2.598, 8.33, 20.005], [4.034, 3.05, 19.478], [10.35, 6.686, 17.692], [9.014, 10.098, 21.708], [3.716, 8.352, 23.669], [6.631, 5.135, 18.249], [10.383, 4.91, 19.678], [3.716, 4.855, 23.67], [2.35, 4.852, 22.194], [3.921, 6.594, 19.582], [2.475, 6.58, 18.138], [0.906, 4.849, 23.716], [3.716, 1.352, 23.668], [8.966, 4.85, 23.666], [1.237, 6.601, 21.905], [0.159, 10.106, 17.942], [9.016, 3.099, 21.707], [6.159, 8.348, 23.714], [10.349, 1.328, 19.801], [6.488, 3.098, 21.905], [2.033, 8.271, 16.013], [5.014, 10.098, 23.295], [1.336, 1.244, 18.279], [7.803, 6.8, 18.162], [6.158, 1.348, 23.716], [0.215, 3.029, 18.037], [1.237, 3.099, 21.906], [1.237, 10.101, 21.906], [7.6, 4.849, 22.19], [7.868, 1.366, 20.005], [2.349, 1.35, 22.194], [9.232, 6.629, 19.593], [10.44, 8.295, 19.686], [7.599, 8.349, 22.19], [4.038, 10.122, 19.618], [2.606, 4.825, 20.048], [5.151, 1.326, 19.933], [3.765, 10.1, 21.71], [5.013, 6.598, 23.294], [6.486, 6.598, 21.903], [3.766, 6.602, 21.71], [7.89, 4.922, 20.054], [7.896, 8.334, 20.153], [0.908, 8.349, 23.718], [7.883, 9.94, 18.195], [2.594, 1.445, 19.921], [9.231, 3.107, 19.541], [5.122, 8.386, 20.049], [5.138, 4.784, 19.594], [0.908, 1.348, 23.718], [7.707, 3.23, 18.139], [6.158, 4.848, 23.716], [5.396, 10.03, 18.045], [5.302, 6.816, 18.087], [4.259, 3.655, 16.065], [0.482, 2.09, 15.39], [2.994, 4.396, 13.102], [8.55, 6.524, 11.172], [7.493, 1.365, 16.468], [5.826, 2.72, 14.859], [7.842, 10.154, 15.31], [5.963, 4.647, 16.464], [0.852, 5.101, 16.126], [2.006, 1.312, 16.325], [9.214, 2.666, 14.608], [7.495, 3.296, 15.909], [1.822, 6.547, 14.885], [8.862, 8.146, 13.793], [6.604, 5.396, 12.319], [5.092, 2.535, 17.76], [3.285, 9.767, 15.33], [3.229, 5.173, 15.008]]}, "structure_after_r2SCAN": {"cell_angstrom": [10.5, 10.5, 29.0], "elements": "O Si O Si O O O O O O Si O Si O O O O Si O Si O O O Si O O Si O O O O Si Si Si O O Si O Si O O O O O O O Si Si Si O Si O Si Si O Si O O O O Si O Si Si O O O O O O Si O O Hf O O Hf Hf Hf Hf O Hf O O Hf O Hf Hf Hf Hf O Hf O O O Hf O O Hf Hf O O O O O O O O O O O Hf Hf O O O O O Hf O Hf Hf O Hf Hf O O O Hf O O O O O O O Hf O O O O O O O Sc Hg Sc O O O Hg O O O O Sc Sc Hg O O Hg O", "tags": "011100111010010010100100011001100000111000110001110100000111101111111011211212222112122221111221122112222122121211212221211211122221121111121211111111111111111111", "positions_angstrom": [[3.092, 1.121, 7.648], [1.201, 8.335, 9.323], [5.302, 5.932, 9.892], [6.676, 8.976, 11.23], [2.183, 6.984, 5.857], [3.866, 6.94, 7.898], [1.64, 1.777, 9.977], [10.097, 8.309, 9.738], [4.666, 0.231, 13.998], [9.058, 6.115, 8.566], [4.7, 1.83, 13.646], [5.565, 9.463, 7.49], [1.804, 0.98, 8.614], [0.279, 5.83, 10.554], [3.583, 2.873, 5.834], [0.832, 9.074, 6.496], [9.842, 2.921, 10.096], [8.568, 6.41, 7.056], [1.812, 9.8, 9.029], [7.041, 9.083, 8.052], [3.903, 4.361, 8.131], [8.554, 4.902, 15.979], [1.005, 6.893, 8.169], [4.42, 4.039, 6.617], [9.868, 6.897, 6.167], [7.734, 9.119, 12.544], [6.5, 1.446, 11.477], [9.535, 0.22, 5.488], [8.294, 2.97, 8.117], [10.362, 1.832, 12.25], [6.008, 10.43, 11.324], [8.001, 0.454, 6.02], [0.483, 0.132, 6.222], [3.167, 1.306, 6.043], [6.786, 10.088, 5.282], [8.024, 4.979, 6.433], [1.747, 6.247, 11.118], [4.15, 5.657, 12.269], [7.983, 5.146, 11.565], [7.524, 7.674, 7.298], [7.779, 2.079, 5.842], [0.487, 0.898, 7.669], [7.164, 8.846, 9.666], [10.093, 6.816, 14.762], [7.997, 10.326, 7.549], [5.934, 3.531, 6.824], [3.774, 6.914, 6.253], [8.298, 3.01, 9.671], [0.663, 2.61, 11.005], [1.976, 7.812, 10.646], [7.532, 3.424, 6.766], [5.621, 7.839, 11.616], [3.947, 5.738, 9.004], [5.308, 9.598, 5.893], [4.627, 8.132, 5.542], [0.841, 7.464, 6.645], [4.285, 0.281, 5.476], [7.202, 1.887, 10.107], [3.312, 2.571, 13.944], [7.715, 1.657, 12.563], [9.045, 2.556, 12.883], [4.343, 5.45, 5.789], [9.632, 6.749, 9.914], [5.379, 6.231, 11.508], [7.673, 4.392, 10.193], [1.721, 6.163, 12.75], [1.552, 3.702, 11.705], [2.752, 5.525, 10.053], [8.865, 4.131, 12.468], [1.712, 0.873, 5.411], [9.867, 5.76, 16.03], [5.184, 2.16, 12.084], [3.751, 2.983, 21.445], [6.506, 8.271, 18.357], [2.813, 3.359, 17.594], [8.951, 8.229, 23.4], [1.406, 8.304, 17.972], [10.248, 2.978, 23.028], [2.337, 8.231, 21.927], [5.0, 2.979, 23.03], [6.472, 9.979, 21.638], [6.58, 1.082, 18.08], [2.654, 9.934, 17.887], [9.0, 6.478, 21.442], [9.285, 9.948, 19.319], [8.951, 1.231, 23.4], [10.248, 6.478, 23.028], [10.249, 9.978, 23.029], [7.585, 1.228, 21.924], [1.344, 4.688, 18.046], [2.587, 8.204, 19.727], [4.026, 2.908, 19.251], [10.297, 6.546, 17.428], [9.0, 9.977, 21.442], [3.702, 8.231, 23.403], [6.583, 5.02, 18.022], [10.355, 4.786, 19.428], [3.702, 4.735, 23.404], [2.336, 4.732, 21.928], [3.885, 6.471, 19.32], [2.433, 6.451, 17.846], [0.892, 4.729, 23.45], [3.702, 1.232, 23.402], [8.952, 4.73, 23.401], [1.223, 6.48, 21.639], [0.143, 9.987, 17.71], [9.002, 2.979, 21.442], [6.145, 8.228, 23.448], [10.345, 1.208, 19.558], [6.473, 2.978, 21.639], [1.98, 8.229, 15.81], [4.999, 9.978, 23.029], [1.316, 1.121, 18.066], [7.771, 6.668, 17.894], [6.144, 1.228, 23.451], [0.184, 2.904, 17.777], [1.222, 2.979, 21.641], [1.223, 9.981, 21.64], [7.586, 4.728, 21.924], [7.861, 1.25, 19.726], [2.335, 1.23, 21.928], [9.199, 6.506, 19.343], [10.414, 8.157, 19.429], [7.585, 8.229, 21.925], [4.023, 9.983, 19.362], [2.583, 4.706, 19.773], [5.17, 1.177, 19.657], [3.751, 9.98, 21.444], [4.999, 6.478, 23.028], [6.472, 6.478, 21.637], [3.751, 6.482, 21.444], [7.862, 4.761, 19.745], [7.881, 8.211, 19.877], [0.894, 8.229, 23.452], [7.855, 9.826, 17.938], [2.599, 1.32, 19.674], [9.207, 2.966, 19.285], [5.109, 8.258, 19.78], [5.099, 4.654, 19.341], [0.894, 1.228, 23.452], [7.704, 3.022, 17.802], [6.144, 4.728, 23.45], [5.354, 9.885, 17.75], [5.269, 6.679, 17.832], [4.209, 3.518, 15.926], [0.41, 1.994, 15.221], [2.944, 4.349, 13.02], [8.545, 6.635, 11.155], [7.37, 1.115, 16.086], [5.735, 2.616, 14.595], [7.131, 10.419, 14.462], [5.924, 4.518, 16.226], [0.791, 4.95, 15.872], [1.963, 1.189, 16.08], [9.127, 2.574, 14.481], [7.409, 3.186, 15.715], [1.86, 6.457, 14.835], [8.884, 7.815, 13.574], [6.627, 5.518, 12.302], [5.09, 2.403, 17.504], [3.183, 9.775, 15.157], [3.227, 5.065, 14.899]]}, "run_times": ["melt and quench of 2 cells with the learned potential PET-MAD, 64 runs (162 atoms): 2,800 to 8,957 s each on 4 vCPUs (AMD EPYC, Intel Xeon).", "r²SCAN relaxation, 122 runs (162 atoms): 133 to 1,452 s each on 16 vCPUs (AMD EPYC, Intel Xeon).", "HSE06 single point, 2 runs (162 atoms): 422 to 810 s each on 16 vCPUs (AMD EPYC, Intel Xeon)."]}